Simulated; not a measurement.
{"formula": "La2O2Te", "space_group": "I4/mmm", "property": "an insulator's band gap by Slater's half-occupation idea, a semilocal stand-in for GW", "method": {"name": "the DFT-1/2 method, starting from the crystal as relaxed in r²SCAN", "program": "VASP 6.6.1; Quantum ESPRESSO 7.5 for the free atoms' tabulated potentials", "run_in": "PBEsol-1/2", "in_general": "Ferreira, Marques and Teles's method (2008) adds to PBEsol the change in an atom's potential on losing half an electron, cut off to give the widest gap. It is self-consistent, without spin–orbit coupling. Quantum ESPRESSO's atomic code gives that change in the potential, and VASP the levels. Our own scripts trim the change, add it to the PAW data, choose the shells and radii, and find the band edges.", "caveats": ["Its base functional and its rule for d shells were kept here partly because the alternatives overshot measured gaps further, and this crystal may have been among those compared."]}, "structure": {"cell": {"a": 4.131, "c": 13.159}, "sites": [["La", "4e", 0, 0, 0.3409], ["O", "4d", 0, 0.5, 0.25], ["Te", "2a", 0, 0, 0]], "relaxed_in": "r²SCAN", "starting_structure": "a measured one from the Crystallography Open Database"}, "values": {"band_gap_in_PBEsol-1/2_in_eV": 3.28, "excess_of_the_least_direct_gap_over_the_band_gap_in_PBEsol-1/2_in_eV": 0.15}, "notes_on_the_results": {"notes": ["Band gap in PBEsol-1/2, by VASP, on the structure that r²SCAN gave: 3.28 eV, indirect, from a point near k = (0.32, 0, 0) to the zone-boundary point k = (0, 0, 1). The least direct gap is 3.43 eV, at the zone-boundary point k = (0, 0, 1). Here k is in the reciprocal axes of the conventional cell.", "In plain PBEsol, the valence top's projection on the atoms' orbitals is 78% Te p and 11% O p. O 2p held at least a quarter of the top at a later stage, once another shell had been corrected. Half an electron was taken from each of Te 5p and O 2p.", "The radii were scanned on a coarser k-mesh, where plain PBEsol gives a gap of 1.96 eV. Each shell was scanned with the other kept shells corrected. With Te 5p's potential cut off at 1.98, 2.32 and 2.71 Å, the gap is 2.96, 3.23 and 3.15 eV, against 1.89 without it, so 2.43 Å was taken, at the peak of a curve through those. With O 2p's potential cut off at 1.06, 1.24 and 1.45 Å, the gap is 3.27, 3.27 and 3.25 eV, against 3.19 without it, so 1.14 Å was taken, at the peak of a curve through those.", "With the correction, the projection is 86% Te p at the valence top, and 50% La f and 31% La d at the conduction bottom.", "Band gap in r²SCAN itself, by our DFT code in the ground state: 2.46 eV, indirect, from a point near k = (0.3, 0, 0) to the zone-boundary point k = (0, 0, 1)."]}, "run_times": {"this_calculation": ["VASP, PBEsol-1/2 ground state and band-edge search, with the coarser runs that choose the correction (5 atoms, 100 k-points): 2.0 min on 16 vCPUs (Intel Xeon)."]}}